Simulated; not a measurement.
{"formula": "FrLiZnPo2", "space_group": "I-4m2", "property": "spin–orbit splittings at the band edges", "method": {"name": "r²SCAN with spin–orbit coupling", "program": "dft", "known_error": "In our tests on 11 semiconductors with no atom heavier than tellurium, r²SCAN's split-off energies were typically 5% under the measured ones (in Carrier and Wei, arXiv:cond-mat/0403409), while its gaps are usually too narrow, and its spin splittings have had only one test against measurement (Sakano et al., arXiv:1205.3005)."}, "notes": ["The bands, and so the gap, were made self-consistent with spin–orbit coupling, with no atom moved.", "The remaining notes are on the crystal's structure and ground state.", "Nearly all the compounds of Fr and Po from which the hull is built are copies of like elements' compounds, so a missing competing phase is likelier than usual.", "The ground state's two gaps alone don't show whether spin–orbit coupling has inverted the bands.", "Without spin–orbit coupling, the gap in r²SCAN+rVV10 of a compound of Pb, Bi or Po can be far wider than the real one, as it is in PbTe and Bi₂Te₃.", "With spin–orbit coupling a gap in r²SCAN+rVV10 is usually too narrow, unless the bands are inverted, so it needn't be nearer the real one than the gap without."], "caution": "Some of these results are doubtful; see the notes after them.", "values": {"r²SCAN_gap_without_the_coupling_eV": 1.09, "r²SCAN_gap_with_the_coupling_eV": 0.36, "valence_top_at": "Γ", "conduction_bottom_at": "Γ", "valence_spin_splitting_meV": 5, "valence_spin_splitting_coefficient_α_eV_Å": 0.51, "conduction_spin_splitting_meV": 1, "conduction_spin_splitting_coefficient_α_eV_Å": 0.22}, "structure": {"cell": {"a": 4.593, "c": 15.978}, "sites": [["Fr", "2a", 0, 0, 0], ["Li", "2c", 0, 0.5, 0.25], ["Zn", "2d", 0, 0.5, 0.75], ["Po", "4e", 0, 0, 0.3521]], "relaxed_in": "r²SCAN+rVV10", "starting_structure": "a guess, made by putting other elements into another crystal's structure, with its cell estimated from like compounds, by learned potentials and a fit to DFT's volumes"}, "ground_state": {"method": "r²SCAN+rVV10", "program": "dft", "energy_above_hull_meV_per_atom": 0, "magnetic_order": "none"}, "notes_on_the_results": {"notes": ["In so narrow a gap the coupling may have inverted the bands, which this calculation doesn't check.", "Without the coupling, the valence edge at Γ has three levels within 117 meV. With it, the second pair of levels there lies 70 meV lower than the first, and the third 1.78 eV lower. The closest fit to one threefold level has a split-off energy of 1.74 eV. That doesn't count as a value, since without the coupling another level lies 1.50 eV lower, and the coupling here may be strong enough to mingle the two.", "Without the coupling, the conduction edge isn't a threefold level that lies clear of the other bands, so it gets no split-off energy.", "Spins at the valence edge: the band's two branches lie 5.1 meV apart. The edge lies 0.005 Å⁻¹ from Γ, where time reversal makes them meet, and 1.2 meV higher than the band there. Near Γ they part by 2αk, with a linear coefficient α of 0.51 eV Å across [0 0 1] and next to nothing along it. The two branches carry next to no spin.", "Spins at the conduction edge: the band's two branches lie 1.1 meV apart. Near Γ they part by 2αk, with a linear coefficient α of 0.22 eV Å across [0 0 1] and next to nothing along it. The spins turn the opposite way to k as k goes round the point, in Dresselhaus's pattern. Their component along any one axis makes up at most 50% of their squared length, with each direction of k weighted by its splitting squared. Rashba's pattern makes up 0% of the spins' squared length, with the same weights."]}, "run_times": {"this_property": ["r²SCAN single point, 2 runs (5 atoms): 8 s (75 k-points) and 16 s (243 k-points) on 4 vCPUs (Intel Xeon).", "r²SCAN single point with band energies, 2 runs (5 atoms, 75 k-points): 9 s (bands at 3 k-points) and 21 s (bands at 54 k-points) on 4 vCPUs (Intel Xeon).", "r²SCAN+SOC single point with band energies (5 atoms, 75 k-points, with a search for the band edges over many further k-points): 34 s on 16 vCPUs (AMD EPYC).", "Together these used 13 vCPU-minutes."]}}